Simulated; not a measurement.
{"formula": "SrCoNbO5", "space_group": "C2/c", "property": "relaxed structure and formation energy", "method": {"name": "r²SCAN+U (U = 2.3 eV on Co)", "program": "dft", "known_error": "On oxides and halides with a U in our tests, it missed measured formation enthalpies by 0.03 eV per atom and volumes by 1% on average. Its competing phases and elements may have used any of our builds. Put on one zero, their energies agreed within 0.13 meV per atom in nine of ten, but about one magnetic run in fifty ended in another state."}, "notes": ["A learned potential took the relaxation's first steps, and DFT finished it. No distortion of lower symmetry was looked for, except any that an order of spins or orbitals brings, so the crystal may be unstable against one.", "The hull is built from a list of measured and predicted phases of these elements, in the same method. Most of those were relaxed by a learned potential and then loosely by DFT, which in a few left the potential's cell as it was.", "The energies of the metals with a U, and of O₂, F₂ and Cl₂, each have a shift that is fitted to measured formation enthalpies.", "A label such as O1 counts that element's sites, in the structure's order.", "The formation energy is relative to fcc Sr (ferromagnetic in r²SCAN, unlike the real metal; the moments lower that metal by about 8 meV per Sr atom), Co's fitted energy, bcc Nb and O₂'s fitted energy.", "Our list of phases has no other structure of this formula, so none was compared.", "Its gap is called direct or indirect in the zone of the magnetic cell, which is twice as large as the crystal's primitive cell and folds its bands.", "In our tests on oxides, the gap in r²SCAN with a U missed measured ones by 0.5 eV on average, and was about as often too wide as too narrow.", "r²SCAN+U can choose the wrong magnetic order, or give one to a crystal that really has none."], "caution": "Some of these results are doubtful; see the notes after them.", "structure": {"cell": {"a": 6.716, "b": 9.373, "c": 7.457, "beta": 112.06}, "sites": [["Sr", "4e", 0, 0.3293, 0.25], ["Co", "4e", 0, 0.6809, 0.25], ["Nb", "4a", 0, 0, 0], ["O", "4e", 0, 0.0634, 0.25], ["O", "8f", 0.0901, 0.1979, 0.5976], ["O", "8f", 0.1915, 0.4457, 0.9189]], "relaxed_in": "r²SCAN+U (U = 2.3 eV on Co)", "before_relaxation": {"source": "a calculated one from the Alexandria database", "space_group": "C2/c", "cell": {"a": 6.845, "b": 9.443, "c": 7.585, "beta": 112.71}, "sites": [["Sr", "4e", 0, 0.3287, 0.25], ["Co", "4e", 0, 0.6811, 0.25], ["Nb", "4a", 0, 0, 0], ["O", "4e", 0, 0.0631, 0.25], ["O", "8f", 0.0897, 0.1996, 0.5985], ["O", "8f", 0.1913, 0.4459, 0.9153]]}}, "values": {"formation_energy_eV_per_atom": -2.566, "energy_above_hull_meV_per_atom": 82, "band_gap_eV": 1.53, "gap_is_direct": false, "least_direct_gap_eV": 1.6, "density_g_per_cm3": 4.88, "volume_Å3_per_atom": 13.6, "magnetic_order": "antiferromagnetic", "kind_of_order_is_decided_in_this_method": true, "net_moment_μB_per_formula_unit": 0.0, "dimensions_of_bonding": 3, "is_polar": false, "nearest_neighbours_Å": {"Co–O": 1.85, "Nb–O": 1.96, "Sr–O": 2.49}, "neighbours": {"Sr": "9 O (7 at 2.49 to 2.73 and 2 at 3.37 Å) and 1 Co at 3.30 Å [2 more O at 3.81 Å]", "Co": "4 O (2 at 1.85 and 2 at 1.86 Å) [CoO₄ tetrahedron, angles 100 to 120°]", "Nb": "6 O (2 at 1.96, 2 at 1.99 and 2 at 2.00 Å) [NbO₆ octahedron]", "O1": "2 Nb at 1.96 Å (145° apart) and 1 Sr at 2.49 Å", "O2": "1 Co at 1.86 Å, 1 Nb at 2.00 Å (Co–O–Nb 132°) and 2 Sr at 2.57 and 2.73 Å", "O3": "1 Co at 1.85 Å, 1 Nb at 1.99 Å (Co–O–Nb 138°) and 2 Sr at 2.54 and 3.37 Å"}, "shortest_distances_of_other_pairs_Å": {"Co–Nb": 3.52, "Sr–Nb": 3.55, "Nb–Nb": 3.73}, "lowest_mixture_of_other_formulas": [{"formula": "Sr2Nb2O7", "space_group": "Cmc2_1", "share_of_atoms": 0.688, "formation_energy_eV_per_atom": -3.296, "structure_is_from": "the Materials Project"}, {"formula": "Co3O4", "space_group": "Fd-3m", "share_of_atoms": 0.292, "formation_energy_eV_per_atom": -1.309, "structure_is_from": "the Materials Project"}, {"formula": "O2", "share_of_atoms": 0.021}], "energy_above_that_mixture_meV_per_atom": 82}, "notes_on_the_results": {"notes": ["Through its 9 O, Sr shares edges with 4 Sr, 3 Co and 4 Nb, and corners with 2 Co and 2 Nb. Through its 4 O, Co shares edges with 3 Sr, and corners with 2 Sr and 4 Nb. Through its 6 O, Nb shares edges with 4 Sr, and corners with 2 Sr, 4 Co and 2 Nb (Nb–O–Nb 145°).", "Occupations of the d shells' natural orbitals, out of 1 for each spin, with U = 2.3 eV on Co: Co, majority 1.00 × 2, 0.99 × 3 and minority 0.99, 0.33, 0.23 × 2, 0.18.", "The electrons with a U may settle in several states, and this is the lowest that a search found in this cell."]}, "run_times": {"relaxation_and_ground_state": ["The learned potential PET-OMat, first guess at the structure, which DFT may not use (16 atoms): 8 s on 4 vCPUs (AMD EPYC).", "r²SCAN+U single point, 10 runs (spin-polarised): from 16 s (16 atoms, 48 k-points, light settings) to 24 s (32 atoms, 12 k-points, light settings) on 4 vCPUs (AMD EPYC), summing to 3.2 min.", "r²SCAN+U single point, 10 runs (spin-polarised): from 13 s (32 atoms, 24 k-points, light settings) to 41 s (32 atoms, 96 k-points) on 16 vCPUs (AMD EPYC), summing to 3.0 min.", "r²SCAN+U search for the lowest filling of the orbitals, 2 runs (spin-polarised, light settings): 46 s (32 atoms, 8 k-points) and 2.9 min (16 atoms, 18 k-points) on 4 vCPUs (AMD EPYC).", "r²SCAN+U relaxation (16 atoms, 45 k-points, spin-polarised, 6 steps): 16 s on 16 vCPUs (AMD EPYC).", "r²SCAN+U single point (16 atoms, 45 k-points, light settings): 10 s on 4 vCPUs (AMD EPYC).", "r²SCAN+U single point with band energies, 3 runs (32 atoms, 96 k-points, spin-polarised): from 38 s (bands at 10 k-points) to 61 s (bands at 71 k-points) on 16 vCPUs (AMD EPYC), summing to 2.5 min.", "Together these used 2.0 vCPU-hours."]}}